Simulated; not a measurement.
{"material": "amorphous SiO₂/largely crystalline HfO₂ with an oxide layer of 75% Al and 25% La", "family": "dipole layers between amorphous silica and largely crystalline hafnia", "design": {"dopant": "Al", "codopant": "La", "share": 25}, "added_cations_1e14_per_cm2": {"Al": 5.44, "La": 1.81}, "method": "Learned potentials made this structure. NEP89 quenched the two films, and PET-MAD relaxed them, and then, with every mass set to 25 u, melted the middle of the stack at 5000 K, held it at 3200 K for 4.5 ps, cooled it to 1400 K in 9 ps and then to 100 K, and relaxed it. r²SCAN at 500 eV (PAW, Γ point, dipole correction) then relaxed it for up to 12 steps, towards 0.12 eV/Å. Atoms tagged 0 stayed where the potentials put them, and those tagged 2 moved as one body. The undoped stacks' and crystalline oxides' values were calculated beforehand in the DFT code, with the same PAW files. A threshold shift is the vacuum step of a blank, which is the same stack with a layer of HfO₂, less this stack's.", "check_against_measurements": "This method missed its check: for six elements, differences between mean shifts were 0.32 V off, where 0.25 was allowed and predicting no change gives 0.44. That supports a large change's direction, and not its size. The other quantities are unchecked. Measured with Al alone, in other stacks: +40 mV for each 10¹⁴/cm² (Suarez-Segovia et al., IEEE Electron Device Letters), and +0.12 V for 0.56 nm of its oxide (Zheng et al., IEEE Transactions on Electron Devices, 2022).", "limits": "There is no silicon channel, gate metal or fixed charge, and the layer was put at the interface by hand. The potentials have no explicit long-range electrostatics. PET-MAD's energies favour large dipoles more than r²SCAN's do, so it probably exaggerates differences between layers. The slab's free faces can set its gap. The melt's height is fixed by an assumed volume for each oxide, which the added thickness mostly repeats.", "note": "This is one small glass. Its step scatters from glass to glass by 0.6 to 1.2 V, depending on the layer, so only the mean of many is a prediction. A state's shares are as the DFT code divides it among the atoms, and another division would give other shares.", "zero_of_the_shifts": "The blank only adds HfO₂ to HfO₂, which should shift nothing, yet its vacuum step lies 0.26 ± 0.05 V from that of the stack with no layer, for an unknown cause. So the zero of these shifts is unsure by about that much, and those from the blank were mostly more negative than the measured ones. This layer's mean shift is negative from the blank and positive from the stack with no layer, so the calculation doesn't show which way it moves a threshold.", "threshold_shift_of_all_cells_V": {"mean": -0.22, "standard_error": 0.081, "cells": 126, "mean_from_the_stack_with_no_layer": 0.052}, "r2SCAN": {"vacuum_step_hafnia_less_silica_eV": -1.452, "slab_gap_eV": 4.201, "highest_filled_state_shares": {"O": 0.95, "Si": 0.02, "Hf": 0.01, "La": 0.0, "Al": 0.02}, "lowest_empty_state_shares": {"O": 0.39, "Si": 0.0, "Hf": 0.6, "La": 0.0, "Al": 0.0}, "threshold_shift_V": 0.678, "largest_force_left_eV_per_angstrom": 0.052, "dopants": {"Al": {"effective_coordination_number": 4.25, "oxygen_bond_angstrom": 1.779, "share_of_its_oxygens_on_Si": 0.3, "share_of_its_oxygens_on_Hf": 0.57}, "La": {"effective_coordination_number": 5.29, "oxygen_bond_angstrom": 2.439, "share_of_its_oxygens_on_Si": 0.27, "share_of_its_oxygens_on_Hf": 0.64}}, "Si_O_Si_bridges": 43, "oxygens_on_one_Si": 10, "O_O_bonds": 0}, "structure_from_the_learned_potentials": {"cell_angstrom": [10.5, 10.5, 29.0], "elements": "O O O O O O Si O O O O Si O Si O O O O O O Si Si O O O Si O O Si Si O O Si O O O Si Si O O O Si O Si O Si O O O O O Si Si Si O O Si Si O Si O Si O Si O O O Si O O O Si O O O Hf O O O Hf Hf Hf O O O Hf Hf O O O O O O O O O O O Hf O O Hf O Hf O Hf O O Hf Hf O O Hf O O Hf Hf Hf O O O O O Hf Hf Hf O O O O O O Hf O O O Hf Hf O O Hf Hf O O La O O O O Al Al Al O Al Al O La Al O O O O O O", "tags": "10001101011011010100010001101011110100110100101110011000110110110010001012112222121121221212222111111221211221212112211222212111121221121112221211111111111111111111", "positions_angstrom": [[2.242, 4.131, 11.882], [0.661, 9.747, 8.336], [6.392, 0.08, 6.071], [7.056, 6.276, 7.961], [9.242, 1.309, 12.033], [6.59, 4.314, 9.744], [3.548, 4.322, 8.583], [1.191, 1.087, 13.038], [1.014, 5.761, 5.713], [2.39, 9.028, 10.705], [7.802, 8.735, 10.867], [2.032, 4.522, 6.012], [3.692, 8.498, 12.876], [6.611, 9.581, 10.126], [0.21, 8.219, 6.218], [8.762, 2.166, 9.632], [8.786, 9.761, 7.061], [3.584, 5.308, 9.855], [6.623, 9.384, 8.485], [3.448, 2.837, 9.23], [7.683, 5.137, 8.892], [3.743, 9.481, 11.604], [4.848, 4.446, 7.613], [6.923, 8.059, 6.136], [3.56, 4.6, 5.36], [10.148, 6.317, 9.7], [4.838, 3.701, 11.584], [0.083, 6.417, 8.124], [1.651, 10.047, 9.63], [8.781, 2.547, 8.085], [8.676, 6.108, 15.179], [6.745, 5.342, 12.221], [2.779, 1.112, 13.557], [3.599, 0.47, 12.266], [0.452, 0.403, 5.958], [10.483, 4.241, 13.189], [10.4, 6.648, 6.514], [6.131, 1.59, 6.638], [0.409, 5.146, 10.507], [8.785, 7.392, 12.893], [1.228, 3.154, 5.563], [0.867, 4.989, 12.07], [7.602, 1.926, 7.198], [0.953, 1.858, 6.524], [10.198, 7.736, 10.486], [5.069, 4.354, 6.007], [8.604, 5.915, 9.92], [5.129, 9.28, 10.741], [7.301, 2.832, 11.8], [2.431, 1.623, 7.133], [10.278, 2.245, 7.578], [0.129, 0.488, 12.004], [8.07, 1.684, 11.0], [3.51, 1.493, 8.326], [5.62, 2.829, 5.686], [5.017, 1.381, 7.792], [7.977, 7.301, 14.302], [6.405, 4.063, 11.338], [8.871, 6.285, 6.028], [3.627, 4.739, 11.386], [0.733, 0.547, 10.5], [7.275, 6.494, 6.369], [3.97, 6.042, 12.351], [9.189, 8.332, 11.629], [2.263, 4.556, 7.624], [8.531, 4.134, 7.953], [6.974, 0.599, 10.546], [10.399, 9.663, 6.89], [6.222, 5.468, 5.614], [3.064, 0.186, 9.135], [10.109, 9.477, 12.337], [7.186, 9.444, 6.95], [0.218, 5.079, 16.475], [4.114, 10.197, 23.628], [7.674, 6.741, 19.97], [9.486, 7.962, 19.506], [9.35, 2.551, 21.626], [7.61, 7.757, 23.582], [7.616, 10.2, 23.63], [5.861, 3.798, 23.21], [5.886, 2.622, 19.457], [7.613, 1.14, 22.105], [5.312, 9.599, 16.367], [7.658, 1.76, 20.02], [4.112, 2.504, 23.577], [7.192, 9.109, 16.894], [4.116, 6.384, 22.104], [9.363, 0.02, 21.816], [3.29, 2.578, 13.957], [4.111, 4.948, 23.636], [0.649, 9.015, 19.553], [2.356, 2.544, 21.625], [0.616, 4.944, 23.64], [9.358, 7.798, 21.625], [5.865, 0.021, 21.813], [9.419, 4.506, 18.732], [9.731, 6.842, 17.824], [3.45, 3.93, 16.542], [2.42, 2.281, 19.415], [8.75, 9.42, 18.237], [2.667, 1.103, 17.706], [5.866, 9.05, 23.202], [5.859, 2.548, 21.622], [5.862, 7.244, 19.256], [7.611, 4.949, 23.64], [9.41, 2.66, 19.509], [5.868, 1.381, 17.916], [0.606, 2.502, 23.581], [9.36, 3.799, 23.215], [4.409, 10.41, 18.045], [5.865, 5.269, 21.82], [4.181, 1.12, 19.903], [7.613, 6.388, 22.11], [6.919, 3.806, 18.067], [7.983, 0.41, 16.233], [2.367, 9.046, 23.203], [0.617, 6.382, 22.108], [7.148, 2.249, 16.53], [1.592, 4.005, 18.815], [2.372, 7.793, 21.618], [7.606, 2.506, 23.583], [4.12, 7.755, 23.576], [9.364, 5.272, 21.828], [2.199, 7.794, 19.489], [4.113, 1.135, 22.103], [3.424, 4.984, 18.107], [4.857, 6.293, 17.693], [4.004, 6.634, 20.006], [0.607, 1.598, 19.978], [0.622, 7.752, 23.574], [1.965, 6.469, 17.895], [2.365, 5.266, 21.818], [9.364, 9.051, 23.208], [9.373, 1.794, 17.804], [0.538, 6.453, 19.981], [0.614, 10.193, 23.633], [8.316, 5.366, 17.149], [10.325, 3.72, 15.115], [4.128, 3.651, 19.445], [2.361, 0.018, 21.814], [0.612, 1.134, 22.107], [2.362, 3.798, 23.21], [3.27, 8.816, 18.174], [5.866, 7.797, 21.618], [0.316, 7.596, 15.78], [2.75, 0.202, 14.921], [0.458, 10.007, 16.52], [6.354, 7.266, 14.118], [5.969, 9.137, 18.806], [9.505, 0.192, 17.2], [2.673, 7.129, 13.094], [0.478, 5.409, 18.351], [8.349, 8.559, 15.272], [5.551, 5.909, 13.295], [4.299, 3.52, 15.045], [2.363, 7.216, 14.839], [4.381, 7.474, 15.794], [1.684, 0.771, 16.184], [5.76, 2.589, 15.321], [4.831, 5.18, 14.672], [8.466, 3.651, 15.872], [7.12, 7.085, 17.355], [0.741, 2.159, 15.696], [1.18, 6.492, 12.573]]}, "structure_after_r2SCAN": {"cell_angstrom": [10.5, 10.5, 29.0], "elements": "O O O O O O Si O O O O Si O Si O O O O O O Si Si O O O Si O O Si Si O O Si O O O Si Si O O O Si O Si O Si O O O O O Si Si Si O O Si Si O Si O Si O Si O O O Si O O O Si O O O Hf O O O Hf Hf Hf O O O Hf Hf O O O O O O O O O O O Hf O O Hf O Hf O Hf O O Hf Hf O O Hf O O Hf Hf Hf O O O O O Hf Hf Hf O O O O O O Hf O O O Hf Hf O O Hf Hf O O La O O O O Al Al Al O Al Al O La Al O O O O O O", "tags": "10001101011011010100010001101011110100110100101110011000110110110010001012112222121121221212222111111221211221212112211222212111121221121112221211111111111111111111", "positions_angstrom": [[2.251, 4.038, 11.808], [0.661, 9.747, 8.336], [6.392, 0.08, 6.071], [7.056, 6.276, 7.961], [9.233, 1.212, 12.019], [6.598, 4.297, 9.732], [3.548, 4.322, 8.583], [1.194, 1.007, 13.031], [1.014, 5.761, 5.713], [2.415, 8.934, 10.616], [7.842, 8.728, 10.832], [2.032, 4.522, 6.012], [3.682, 8.416, 12.799], [6.626, 9.557, 10.117], [0.21, 8.219, 6.218], [8.77, 2.13, 9.625], [8.786, 9.761, 7.061], [3.602, 5.303, 9.855], [6.623, 9.384, 8.485], [3.448, 2.837, 9.23], [7.683, 5.137, 8.892], [3.751, 9.397, 11.533], [4.848, 4.446, 7.613], [6.923, 8.059, 6.136], [3.56, 4.6, 5.36], [10.157, 6.283, 9.687], [4.858, 3.634, 11.549], [0.083, 6.417, 8.124], [1.667, 10.004, 9.609], [8.781, 2.547, 8.085], [8.653, 5.959, 15.077], [6.745, 5.288, 12.214], [2.804, 1.024, 13.478], [3.587, 0.39, 12.169], [0.452, 0.403, 5.958], [10.487, 4.102, 13.083], [10.4, 6.648, 6.514], [6.131, 1.59, 6.638], [0.414, 5.08, 10.443], [8.774, 7.274, 12.806], [1.228, 3.154, 5.563], [0.873, 4.887, 11.999], [7.602, 1.926, 7.198], [0.953, 1.858, 6.524], [10.233, 7.698, 10.472], [5.069, 4.354, 6.007], [8.609, 5.905, 9.926], [5.155, 9.203, 10.707], [7.334, 2.8, 11.787], [2.431, 1.623, 7.133], [10.278, 2.245, 7.578], [0.128, 0.403, 12.006], [8.078, 1.638, 10.987], [3.51, 1.493, 8.326], [5.62, 2.829, 5.686], [5.017, 1.381, 7.792], [7.974, 7.168, 14.216], [6.423, 4.015, 11.318], [8.871, 6.285, 6.028], [3.642, 4.662, 11.358], [0.745, 0.464, 10.516], [7.275, 6.494, 6.369], [3.97, 5.95, 12.339], [9.204, 8.274, 11.6], [2.263, 4.556, 7.624], [8.531, 4.134, 7.953], [6.953, 0.577, 10.545], [10.399, 9.663, 6.89], [6.222, 5.468, 5.614], [3.064, 0.186, 9.135], [10.128, 9.388, 12.361], [7.186, 9.444, 6.95], [0.334, 4.946, 16.296], [4.241, 10.041, 23.474], [7.801, 6.572, 19.815], [9.606, 7.81, 19.35], [9.477, 2.395, 21.472], [7.737, 7.601, 23.428], [7.743, 10.044, 23.476], [5.988, 3.642, 23.056], [6.002, 2.464, 19.309], [7.74, 0.984, 21.951], [5.39, 9.49, 16.234], [7.778, 1.609, 19.868], [4.238, 2.348, 23.423], [7.261, 8.988, 16.769], [4.243, 6.228, 21.95], [9.49, -0.136, 21.662], [3.325, 2.49, 13.863], [4.237, 4.792, 23.482], [0.778, 8.837, 19.375], [2.483, 2.388, 21.471], [0.743, 4.788, 23.486], [9.485, 7.642, 21.471], [5.992, -0.135, 21.659], [9.542, 4.351, 18.565], [9.838, 6.685, 17.673], [3.607, 3.631, 16.52], [2.524, 2.123, 19.277], [8.836, 9.271, 18.106], [2.739, 0.909, 17.599], [5.992, 8.894, 23.048], [5.986, 2.392, 21.468], [5.985, 7.092, 19.112], [7.738, 4.793, 23.486], [9.536, 2.513, 19.358], [5.954, 1.243, 17.756], [0.733, 2.346, 23.427], [9.487, 3.643, 23.061], [4.498, 10.27, 17.913], [5.992, 5.113, 21.666], [4.296, 0.949, 19.758], [7.74, 6.232, 21.956], [7.007, 3.667, 17.939], [8.067, 0.273, 16.095], [2.494, 8.89, 23.049], [0.744, 6.226, 21.954], [7.223, 2.107, 16.365], [1.685, 3.836, 18.674], [2.499, 7.637, 21.464], [7.732, 2.35, 23.429], [4.247, 7.599, 23.422], [9.491, 5.116, 21.674], [2.322, 7.617, 19.325], [4.24, 0.979, 21.949], [3.551, 4.786, 18.007], [4.994, 6.069, 17.58], [4.12, 6.479, 19.861], [0.72, 1.435, 19.836], [0.748, 7.596, 23.42], [2.108, 6.284, 17.741], [2.491, 5.11, 21.664], [9.491, 8.895, 23.054], [9.468, 1.625, 17.684], [0.664, 6.287, 19.815], [0.741, 10.037, 23.479], [8.376, 5.219, 17.045], [10.407, 3.553, 15.006], [4.236, 3.486, 19.372], [2.488, -0.138, 21.66], [0.739, 0.978, 21.953], [2.489, 3.642, 23.056], [3.4, 8.625, 17.989], [5.992, 7.641, 21.464], [0.312, 7.465, 15.588], [2.827, 0.1, 14.824], [0.522, 9.845, 16.372], [6.349, 7.176, 14.094], [6.048, 8.992, 18.676], [9.582, 0.038, 17.06], [2.679, 7.045, 13.024], [0.594, 5.254, 18.171], [8.408, 8.428, 15.153], [5.537, 5.82, 13.281], [4.375, 3.367, 14.957], [2.386, 7.134, 14.76], [4.367, 7.374, 15.791], [1.749, 0.618, 16.09], [5.866, 2.461, 15.131], [4.817, 5.058, 14.633], [8.565, 3.506, 15.78], [7.209, 6.976, 17.252], [0.812, 2.016, 15.646], [1.18, 6.379, 12.544]]}, "run_times": ["melt and quench of 2 cells with the learned potential PET-MAD, 64 runs (164 atoms): 3,128 to 5,920 s each on 4 vCPUs (AMD EPYC).", "r²SCAN relaxation, 128 runs (164 atoms): 128 to 1,549 s each on 16 vCPUs (AMD EPYC, Intel Xeon).", "HSE06 single point, 4 runs (164 atoms): 584 to 747 s each on 16 vCPUs (Intel Xeon)."]}